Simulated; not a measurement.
{"formula": "Cd5TeSe4", "space_group": "P3m1", "property": "surface energy and band edges", "of": {"face": "(1 0 -1 1)", "terminations": ["half a plane of Cd, with Se at 0.45 Å, Cd at 0.73 Å and Se at 1.19 Å beneath it as cut", "Cd, with Se at 0.28 Å, half a plane of Cd at 0.78 Å and TeSe at 1.10 Å beneath it as cut"]}, "method": {"name": "r²SCAN+rVV10 on a slab", "program": "dft"}, "notes": ["The cut isn't flat, but goes round some atoms.", "The slab's two sides differ, so its energy and stress are their means, and any pair of numbers is in the order of the terminations.", "The slab is bare and stoichiometric. A learned potential (PET-OMat) chose its cut.", "The values leave out spin–orbit coupling.", "The remaining notes are on the crystal's structure and ground state.", "The ground state's band edges weren't searched for again with spin–orbit coupling, so its gap with that may be too wide. The ground state's two gaps alone don't show whether spin–orbit coupling has inverted the bands.", "With spin–orbit coupling a gap in r²SCAN+rVV10 is usually too narrow, unless the bands are inverted, so it needn't be nearer the real one than the gap without."], "caution": "Some of these results are doubtful; see the notes after them.", "values": {"mean_surface_energy_J_per_m2": null, "ionisation_energy_eV": null, "electron_affinity_eV": null}, "structure": {"cell": {"a": 4.374, "c": 35.711}, "sites": [["Cd", "1a", 0, 0, 0], ["Cd", "1a", 0, 0, 0.1949], ["Cd", "1a", 0, 0, 0.3898], ["Cd", "1a", 0, 0, 0.5847], ["Cd", "1a", 0, 0, 0.7922], ["Cd", "1b", "1/3", "2/3", 0.0975], ["Cd", "1b", "1/3", "2/3", 0.2923], ["Cd", "1b", "1/3", "2/3", 0.4872], ["Cd", "1b", "1/3", "2/3", 0.6817], ["Cd", "1b", "1/3", "2/3", 0.8895], ["Te", "1a", 0, 0, 0.7133], ["Te", "1a", 0, 0, 0.921], ["Se", "1a", 0, 0, 0.1207], ["Se", "1a", 0, 0, 0.3155], ["Se", "1a", 0, 0, 0.5104], ["Se", "1b", "1/3", "2/3", 0.0233], ["Se", "1b", "1/3", "2/3", 0.2181], ["Se", "1b", "1/3", "2/3", 0.413], ["Se", "1b", "1/3", "2/3", 0.6078], ["Se", "1b", "1/3", "2/3", 0.8156]], "relaxed_in": "r²SCAN+rVV10", "starting_structure": "a calculated one from the Alexandria database", "slab": {"atoms": 100, "thickness_A": 18.8, "surface_cell": {"a": 4.37, "b": 35.98, "gamma": 86.5}}}, "ground_state": {"method": "r²SCAN+rVV10", "program": "dft", "energy_above_hull_meV_per_atom": 12, "magnetic_order": "none"}, "notes_on_the_results": {"notes": ["As cut, the slab has an electric field inside, from a polar cut or from charge that passes between its sides, and it wasn't relaxed. Another termination of this face needn't have one. Such a field tilts a slab's levels, and makes its energy depend on its thickness. So its figures are unreliable, and none is given as a value.", "The cut breaks 5.1 Cd–Se (2.66 Å) and 1.9 Cd–Te (2.77 to 2.82 Å) bonds per nm², for the two new faces together.", "The remaining notes are on the crystal's structure and ground state.", "In r²SCAN+rVV10, a gap as narrow as this crystal's is often half the real one, or less."], "on_the_method": {"known_error": "None applies, since it gives no value."}}, "run_times": {"this_property": ["The learned potential PET-OMat, first guess at the structure, which DFT may not use (20 atoms): 7 s on 4 vCPUs (Intel Xeon).", "The learned potential PET-OMat, screening and relaxations of candidate slabs, 4 runs (at most 128 atoms): from 46 s (1 face) to 9.7 min (15 faces) on 16 vCPUs, summing to 18 min.", "r²SCAN+rVV10 relaxation in a fixed cell (100 atoms, 3 k-points, cell with vacuum, 4 steps): 8 s on one H100 GPU.", "r²SCAN+rVV10 single point (100 atoms, 4 k-points, cell with vacuum): 8 s on one H100 GPU.", "r²SCAN+rVV10 single point, 2 runs (20 atoms): 69 s (64 k-points) and 2.1 min (63 k-points) on 4 vCPUs.", "r²SCAN+rVV10 single point (20 atoms, 468 k-points): 2.4 min on 16 vCPUs (AMD EPYC).", "r²SCAN+rVV10 relaxation in a fixed cell, 3 runs (cell with vacuum): from 5.0 min (100 atoms, 6 k-points, 6 steps) to 9.7 min (160 atoms, 3 k-points, 5 steps) on 16 vCPUs (Intel Xeon), summing to 20 min.", "r²SCAN+rVV10 single point, 16 runs: from 55 s (20 atoms, 63 k-points) to 11 min (100 atoms, 26 k-points, cell with vacuum) on 16 vCPUs, summing to 66 min.", "r²SCAN+rVV10 single point, 4 runs (200 atoms, cell with vacuum): from 5.3 min (4 k-points) to 18 min (14 k-points) on 32 vCPUs (Intel Xeon), summing to 45 min.", "r²SCAN+rVV10 single point with band energies, 2 runs (cell with vacuum): 12 min (100 atoms, 7 k-points, bands at 15 k-points) and 22 min (160 atoms, 4 k-points, bands at 11 k-points) on 16 vCPUs (Intel Xeon).", "r²SCAN+rVV10 single point with band energies, 2 runs (20 atoms, bands at 1 k-point): 37 s (36 k-points) and 45 s (49 k-points) on 4 vCPUs (Intel Xeon).", "HSE06 single point (20 atoms, 36 k-points): 2.1 min on 16 vCPUs (AMD EPYC).", "HSE06 single point (60 atoms, 4 k-points, cell with vacuum): 14 min on 16 vCPUs (Intel Xeon).", "Together these used 66 vCPU-hours and 16 s of an H100.", "These runs were for 6 cuts of its faces together."]}}